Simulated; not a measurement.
{"formula": "Cu3Ni3Se8", "space_group": "R-3m", "property": "relaxed structure and formation energy", "method": {"name": "r²SCAN", "program": "dft", "known_error": "On magnetic metals in our tests, it missed measured formation enthalpies by 0.08 eV per atom and volumes by 2% on average. Its competing phases and elements may have used any of our builds. Put on one zero, their energies agreed within 0.13 meV per atom in nine of ten, but about one magnetic run in fifty ended in another state."}, "notes": ["A learned potential took the relaxation's first steps, and DFT finished it. No distortion of lower symmetry was looked for, except any that an order of spins or orbitals brings, so the crystal may be unstable against one.", "The hull is built from a list of measured and predicted phases of these elements, in the same method. Most of those were relaxed by a learned potential and then loosely by DFT, which in a few left the potential's cell as it was.", "In our tests the cohesive energies of 22 transition metals missed by 0.4 eV per atom on average, and a compound carries its elements' errors in proportion.", "The states at the Fermi level are averaged over about 0.1 eV.", "A label such as Cu1 counts that element's sites, in the structure's order.", "The formation energy is relative to fcc Cu, ferromagnetic fcc Ni and trigonal Se.", "Our list of phases has no other structure of this formula, so none was compared.", "Without a U, r²SCAN can turn an insulating sulfide or selenide with moments into a metal, as r²SCAN did GaV₄S₈ in our tests, though most such metals had no gap in HSE06 either.", "r²SCAN can give a metal moments that are too large, or that the real one lacks, and can choose the wrong order."], "structure": {"cell": {"a": 7.142, "c": 17.574}, "sites": [["Cu", "3a", 0, 0, 0], ["Cu", "6c", 0, 0, 0.3759], ["Ni", "9d", 0.5, 0, 0.5], ["Se", "6c", 0, 0, 0.2397], ["Se", "18h", 0.1546, 0.8454, 0.0892]], "relaxed_in": "r²SCAN", "before_relaxation": {"source": "a calculated one from the Alexandria database", "space_group": "R-3m", "cell": {"a": 7.206, "c": 17.638}, "sites": [["Cu", "3a", 0, 0, 0], ["Cu", "6c", 0, 0, 0.3762], ["Ni", "9d", 0.5, 0, 0.5], ["Se", "6c", 0, 0, 0.2389], ["Se", "18h", 0.1536, 0.8464, 0.09]]}}, "values": {"formation_energy_eV_per_atom": -0.27, "energy_above_hull_meV_per_atom": 26, "cohesive_energy_eV_per_atom": 3.55, "band_gap_eV": 0.0, "states_at_fermi_level_per_eV_per_atom": 0.55, "unenhanced_sommerfeld_coefficient_mJ_per_K2_per_mol_of_atoms": 1.3, "density_g_per_cm3": 6.41, "volume_Å3_per_atom": 18.48, "magnetic_order": "ferromagnetic", "kind_of_order_is_decided_in_this_method": true, "net_moment_μB_per_formula_unit": 1.7, "dimensions_of_bonding": 3, "is_polar": false, "nearest_neighbours_Å": {"Cu–Se": 2.36, "Ni–Se": 2.41}, "neighbours": {"Cu1": "6 Se at 2.47 Å [CuSe₆ octahedron, angles 84 to 96°]", "Cu2": "4 Se (3 at 2.36 and 1 at 2.39 Å) [CuSe₄ tetrahedron]", "Ni": "6 Se (4 at 2.41 and 2 at 2.43 Å) [NiSe₆ octahedron, angles 85 to 95°]", "Se1": "1 Cu at 2.39 Å and 3 Ni at 2.43 Å", "Se2": "2 Cu at 2.36 and 2.47 Å and 2 Ni at 2.41 Å"}, "shortest_distances_of_other_pairs_Å": {"Ni–Ni": 3.57, "Cu–Ni": 3.58}, "lowest_mixture_of_other_formulas": [{"formula": "CuNi2Se4", "space_group": "Fd-3m", "share_of_atoms": 0.75, "formation_energy_eV_per_atom": -0.337, "structure_is_from": "Alexandria"}, {"formula": "CuSe", "space_group": "P-3m1", "share_of_atoms": 0.214, "formation_energy_eV_per_atom": -0.203, "structure_is_from": "our own calculations"}, {"formula": "Se", "share_of_atoms": 0.036}], "energy_above_that_mixture_meV_per_atom": 26}, "notes_on_the_results": {"notes": ["Through its 6 Se, Cu1 shares edges with 6 Ni, and corners with 6 Cu (Cu–Se–Cu 120°). Through its 4 Se, Cu2 shares corners with 3 Cu (Cu–Se–Cu 120°) and 9 Ni. Through its 6 Se, Ni shares edges with 2 Cu and 4 Ni, and corners with 6 Cu.", "The relaxed crystal is itself among the listed phases, one from Alexandria."]}, "run_times": {"relaxation_and_ground_state": ["The learned potential PET-OMat, first guess at the structure, which DFT may not use (14 atoms): 10 s on 4 vCPUs (AMD EPYC).", "r²SCAN single point, 4 runs (14 atoms): from 14 s (5×5×5 k-mesh, light settings) to 24 s (5×5×5 k-mesh, spin-polarised, light settings) on 4 vCPUs (AMD EPYC), summing to 75 s.", "r²SCAN single point, 9 runs (spin-polarised): from 14 s (14 atoms, 5×5×5 k-mesh, light settings) to 61 s (56 atoms, 49 k-points, light settings) on 16 vCPUs (AMD EPYC), summing to 5.3 min.", "r²SCAN relaxation, 2 runs (14 atoms, spin-polarised): 25 s (196 k-points, 5 steps) and 62 s (7×7×7 k-mesh, 4 steps) on 16 vCPUs (AMD EPYC).", "r²SCAN single point (28 atoms, 64 k-points, spin-polarised, light settings): 4.6 min on 16 vCPUs (Intel Xeon).", "r²SCAN single point with band energies (14 atoms, 7×7×7 k-mesh, bands at 101 k-points, spin-polarised): 38 s on 16 vCPUs (AMD EPYC).", "Together these used 3.3 vCPU-hours."]}}